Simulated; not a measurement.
{"formula": "YPd", "space_group": "Pnma", "property": "orbital make-up of the electronic states", "method": {"name": "r²SCAN, with Löwdin's projections of the states", "program": "our DFT code", "known_error": "In our tests on 61 crystals, our DFT code and VASP agreed within 0.05 eV on a centre and 1 point on a share nine times in ten, but another choice of orbitals often changes a share by 10 to 60% of itself, and typically moves a centre by 0.1 eV, or by 0.3 for an early metal's d and 0.7 for a metal's p."}, "notes": ["Our DFT code projects the states on free atoms' orbitals, made orthogonal by Löwdin's method, and our own script averages over energy, so counts and shares are approximate.", "A shell's centre is the mean energy of the middle 80% of its filled states, over all its element's atoms, and its marks are the means around their 10% and 90% points. Its count includes its share of the bonds, so a formally empty shell has one too.", "Energies are from the Fermi level, and states are counted down to −12 eV, or −17 for Y 4d. A shell may have gaps between its marks, so its centre is a mean and needn't be a level. Weight in a distant band can pull a mark far out, and the centre too.", "Densities of states are of both spins, and are converged to about 5%, except beside narrow peaks and in dips. Those at the Fermi level are averaged over about 0.1 eV, so beside a steep edge they take in its tail.", "The rest of the states lies in shells that aren't named, such as most elements' outer s, or in no orbital, as between the atoms. Most metals' empty p shells aren't projected on, so their neighbours' counts and shares take in part of that weight.", "The d shell of Y is wide enough to take in part of the neighbours' states, so its weight in the filled states and at the Fermi level can be too high."], "structure": {"cell": {"a": 7.005, "b": 4.594, "c": 5.533}, "sites": [["Y", "4c", 0.1843, 0.25, 0.1433], ["Pd", "4c", 0.0401, 0.25, 0.652]], "relaxed_in": "r²SCAN", "starting_structure": "a calculated one from the Alexandria database"}, "values": {"filled_shells": {"Y 4d": {"electrons_per_atom": 1.9, "centre_eV": -2.25, "lower_mark_eV": -4.3, "upper_mark_eV": -0.3}, "Pd 4d": {"electrons_per_atom": 9.3, "centre_eV": -3.44, "lower_mark_eV": -4.3, "upper_mark_eV": -2.5}}, "states_at_the_fermi_level_per_eV_per_atom": 0.66, "mean_states_per_eV_per_atom_in_ranges_from_the_fermi_level": {"−1.5 to 0 eV": 0.41, "−0.3 to 0 eV": 0.55, "0 to 0.3 eV": 0.66, "0 to 1.5 eV": 0.77}, "shares_at_the_fermi_level_percent": {"Y 4d": 67, "Pd 4d": 8, "the rest": 25}, "states_at_the_fermi_level_per_eV_per_atom_of_its_element": {"Y 4d": 0.87, "Pd 4d": 0.1}}, "ground_state": {"method": "r²SCAN", "program": "our DFT code", "energy_above_hull_meV_per_atom": 0, "magnetic_order": "none"}, "notes_on_the_results": {"notes": ["Within 1.5 eV of the Fermi level the density of states, per eV and atom and averaged over about 0.1 eV, is highest (1.25) at +0.95 eV. It stays above half of that from +0.73 to +1.23 eV. Within 1.5 eV of the Fermi level it is lowest (0.15) at −1.10 eV."]}, "run_times": {"this_property": ["Our DFT code, r²SCAN single point with density of states (8 atoms, 280 k-points, 1,680-point k-mesh for the density of states): 43 s on 16 vCPUs (Intel Xeon)."]}}